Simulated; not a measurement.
{"formula": "La2Zr2O5Te2", "space_group": "I4/mmm", "property": "orbital make-up of the electronic states", "method": {"name": "r²SCAN+rVV10, with Löwdin's projections of the states", "program": "our DFT code", "known_error": "In our tests on 61 crystals, our DFT code and VASP agreed within 0.05 eV on a centre and 1 point on a share nine times in ten, but another choice of orbitals often changes a share by 10 to 60% of itself, and typically moves a centre by 0.1 eV, or by 0.3 for an early metal's d and 0.7 for a metal's p."}, "notes": ["Our DFT code projects the states on free atoms' orbitals, made orthogonal by Löwdin's method, and our own script averages over energy, so counts and shares are approximate.", "A shell's centre is the mean energy of the middle 80% of its filled states, over all its element's atoms, and its marks are the means around their 10% and 90% points. Its count includes its share of the bonds, so a formally empty shell has one too.", "What a shell has below the lowest energy that is counted, as in the 2s bands of N, O and F, is left out, so its count can be short.", "Energies are from the valence-band top, and states are counted down to −12 eV, or −17 for Te 5s. A shell may have gaps between its marks, so its centre is a mean and needn't be a level. Weight in a distant band can pull a mark far out, and the centre too.", "The shares of the highest filled and the lowest empty state are means over any states that are degenerate with them. Those within 0.3 eV can differ, since a flatter band nearby can outweigh that state.", "The rest of the states lies in shells that aren't named, such as most elements' outer s, or in no orbital, as between the atoms. Most metals' empty p shells aren't projected on, so their neighbours' counts and shares take in part of that weight.", "The d shell of La is wide enough to take in part of the neighbours' states, so its weight in the filled states can be too high.", "The f shell of La is empty in the free atom, so its count is mixed in from other states, and its weight in the filled states depends much on the projection.", "r²SCAN puts the empty f levels of La too low, so their share of the lowest empty states can be too high.", "These states are calculated without spin–orbit coupling, which would split Te 5p.", "The remaining notes are on the crystal's structure and ground state.", "The gap in r²SCAN+rVV10 is typically 20 to 30% too narrow, by our tests.", "With spin–orbit coupling a gap in r²SCAN+rVV10 is usually too narrow, so it needn't be nearer the real one than the gap without."], "structure": {"cell": {"a": 4.111, "c": 26.722}, "sites": [["La", "4e", 0, 0, 0.3493], ["Zr", "4e", 0, 0, 0.0728], ["O", "2a", 0, 0, 0], ["O", "8g", 0, 0.5, 0.0914], ["Te", "4e", 0, 0, 0.2009]], "relaxed_in": "r²SCAN+rVV10", "starting_structure": "a calculated one from the Alexandria database"}, "values": {"filled_shells": {"La 5d": {"electrons_per_atom": 1.6, "centre_eV": -3.49, "lower_mark_eV": -8.4, "upper_mark_eV": -1.0}, "La 4f": {"electrons_per_atom": 0.2, "centre_eV": -2.4, "lower_mark_eV": -5.4, "upper_mark_eV": -0.7}, "Zr 4d": {"electrons_per_atom": 1.8, "centre_eV": -5.55, "lower_mark_eV": -6.2, "upper_mark_eV": -4.0}, "O 2p": {"electrons_per_atom": 4.9, "centre_eV": -4.79, "lower_mark_eV": -6.1, "upper_mark_eV": -3.6}, "Te 5s": {"electrons_per_atom": 1.7, "centre_eV": -10.19, "lower_mark_eV": -10.7, "upper_mark_eV": -8.8}, "Te 5p": {"electrons_per_atom": 4.4, "centre_eV": -1.73, "lower_mark_eV": -3.2, "upper_mark_eV": -0.7}}, "shares_within_0.3_eV_of_the_valence_band_top_percent": {"Te 5p": 75, "La 5d": 12, "La 4f": 6, "O 2p": 4, "the rest": 3}, "shares_within_0.3_eV_of_the_conduction_band_bottom_percent": {"Zr 4d": 82, "La 5d": 10, "La 4f": 5, "O 2p": 2, "the rest": 1}, "shares_of_the_highest_filled_state_percent": {"Te 5p": 78, "La 5d": 8, "La 4f": 6, "O 2p": 4, "the rest": 3}, "shares_of_the_lowest_empty_state_percent": {"Zr 4d": 85, "La 5d": 10, "La 4f": 4, "the rest": 1}}, "ground_state": {"method": "r²SCAN+rVV10", "program": "our DFT code", "energy_above_hull_meV_per_atom": 99, "magnetic_order": "none"}, "run_times": {"this_property": ["Our DFT code, r²SCAN+rVV10 single point with density of states (11 atoms, 6×6×6 k-mesh, 14×14×14 k-mesh for the density of states): 29 s on 16 vCPUs (AMD EPYC)."]}}